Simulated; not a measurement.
{"film": "amorphous Ga–Zn oxide (Ga:Zn = 1:5)", "defect": "an oxygen vacancy", "series": "Oxygen vacancies in amorphous Ga–Zn oxide (Ga:Zn = 1:5), from site to site", "method": "Plane-wave PAW DFT in our DFT code, at the one k-point (¼, ¼, ¼) and at the film's own fixed lattice. r²SCAN found the structures, with the middle of a smooth cutoff at 330 eV in the searches and then at 540 eV. HSE06, DD-PBE0 and HISS are single points at those structures, at 510 eV. DD-PBE0 has 1/ε∞ = 0.288 of exact exchange, by the film's calculated ε∞, and HISS is a double range-separated hybrid. An even number of electrons was relaxed without spin, and then tested for a lower magnetic state in r²SCAN, but in the hybrids only at saddles with a narrow gap. \"HSE06, relaxed\" is no single point, but has each structure converged again in HSE06. At each charge DFT relaxed starting structures about the site, and for a full shell that stayed there a learned potential proposed more. The lowest form at the site was taken, which needn't be the lowest in the cell. Where hops were searched, it then settled, step by step, into any lower minimum that it reaches with its electrons kept, either over less than 0.2 eV or, if that minimum is no hop away, by a way no higher than its lowest hop. Values are for the settled form unless they say otherwise. A vacancy lies at that O site of the perfect film which is left over when all O are matched to those by the least movement, so it can move while trapped electrons stay on some of the same metals. An ionised one often settles at another site, and its main level then includes that move. Annealing, which wasn't done, would let an ionised one find lower sites and the glass close up further about it, and so raise its levels. A formation energy has the Fermi level at the conduction edge, counts O from ½O₂ and H from ½H₂ at rest, and has Kumagai and Oba's correction for a charge's images. A level (q/q′) is the Fermi level at which those charges tie. Levels are counted from the same method's conduction edge in the perfect cell, with its atoms at rest, so a negative one is in the gap and a positive one in the band. That edge is at Γ, from a 2×2×2 mesh. Electrons that spread over more than a quarter of the atoms are the band's, and give no value. Atoms' shares and charges, lengths and harmonic wavenumbers are r²SCAN's. A free energy adds the ideal gas and three modes for each atom that comes or goes, and no other change in the film's vibrations or edges. To see whether the glass itself had relaxed, each full shell's form was undone, with any missing O put back in the best of up to 25 holes. A form one hop away wasn't, and may include such a gain. It's the end of one of the lowest few hops, and others may end lower. In, Ga and Zn count as bonded to O within 2.65, 2.35 and 2.5 Å, and to H within 2.45, 2.2 and 2.25. A bond to O is broken or made if it passes that by 0.15 Å on both sides. Coordinates are in Å from the O, the vacant site, the H or the middle of two H.", "film's_making": "The film is modelled by 7 cubic, periodic and stoichiometric cells of 150 atoms, with no surface and no hydrogen of their own. A learned potential cooled each from a melt, at 30 K/ps from 1,900 to 700 K, at no pressure. Most compositions were cooled more slowly, but those like this one then tend to crystallise. 1 more of this film's cells was dropped for beginning to crystallise. r²SCAN relaxed the cells to zero pressure, though a cube keeps a shear stress of about 1 GPa, and aged them: it put a vacancy (neutral, and +2) or a proton at each O, or a hydride beside each metal atom, relaxed, undid that and relaxed again, and kept any form that was over 0.04 eV lower with no O–O or metal–metal bond. A wider search can still find lower ones. A sputtered or ALD film isn't made so, and its structure may differ.", "known_errors": "At 34 sites r²SCAN's search was repeated with twice the effort and another seed. Of their 60 forms, 49 kept their energy within 0.05 eV. Seven came out lower, by up to 0.4 eV (about 30% of r²SCAN's gap), and four higher, by up to 0.75. Forms in five compositions were relaxed again in cells eight times as large, in r²SCAN at the lower cutoff and with no new search. Some bare vacancies then gave their electrons to the band, and fell by 0.4 to 1.5 eV (30% of r²SCAN's gap or more), so the small cell can hold forms that a film wouldn't. They were all three neutral ones whose filled level lay within 0.3 eV of the conduction edge, three of 13 from there to 0.7, and seven of nine at +1 within 0.6, but none of 13 deeper forms. With electrons kept at the defect, 39 levels moved by 0.05 eV (root mean square; 4% of that gap), and 81 formation energies by 0.06, but 20 others, in which more than five atoms move over 0.5 Å, by 0.18 (15%). At the same structures, 16 r²SCAN levels differed in VASP by 0.04 eV, and 40 formation energies by 0.07 (root mean squares; 3 and 5% of the gap). From each method's conduction edge, 29 levels lay on average 0.57 eV higher in r²SCAN than in the RPA with G₀W₀'s edge, and 0.40 higher in HSE06 (19 and 14% of G₀W₀'s gap). DD-PBE0's and HISS's differed from the RPA's by 2 and 5% of it (root mean squares), though their gaps are 17% wider. Where the ionised vacancy barely stays at its site, how far it settles depends on the search. ", "lab_check": "We found no measured thermodynamic level or formation energy of this defect in an amorphous film, so those and their trends with composition are unchecked. In crystalline ZnO, each method makes the vacancy deep, with no stable +1 charge, as is observed. Its filled level's depth there was 32% (1.0 eV) less than its absorption peak's energy in HSE06, which misses our bar of 0.8 eV, and 9 to 11% less in DD-PBE0 and HISS. With no bar set, 53 neutral vacancies' filled levels in amorphous InGaZnO₄ were compared with the mean optical depths of states in two sorts of transistor, which were put down to vacancies only by comparison with DFT. On average HSE06's were 17 and 31% too shallow, DD-PBE0's 36 and 13% too deep, and HISS's within 15%. HSE06's gap of amorphous InGaZnO₄ is 21% under measured ones, and DD-PBE0's and HISS's are 8 to 9% over.", "cell": {"atoms": "Ga12 Zn60 O78", "side_Å": 12.43, "film's_density_g/cm³": 5.27}, "site": "cell 2, site 142 (Zn4), an O that was chosen at random, apart from its cell's others", "that_O_in_the_perfect_film": {"its_metals_(and_how_many_O_each_has)": "Zn at 1.93 Å (4 O), Zn at 1.95 Å (4 O), Zn at 1.95 Å (4 O), Zn at 2.02 Å (4 O)", "Bader_charge_e": -1.28, "electron's_potential_energy_over_the_mean_at_O_eV": -0.35, "atoms_within_3.5_Å_xyz": "O 0.00 0.00 0.00; Zn 0.09 1.47 -1.25; Zn -1.74 0.25 0.84; Zn 1.47 -0.70 1.08; Zn 0.05 -1.66 -1.14; O 1.72 -2.25 -0.27; O -1.49 -2.64 -0.54; O -1.50 -0.33 2.68; O -3.10 -0.28 -0.47; O 1.59 1.26 -2.48; O 0.06 3.21 -0.45; O -1.32 1.29 -2.74; O 1.11 -2.21 2.30"}, "cell's_gap_eV": {"r²SCAN": 1.29, "HSE06": 2.49, "DD-PBE0": 3.56, "HISS": 3.38, "HSE06, relaxed": 2.52}, "calculated_static_permittivity_in_the_correction": 11.1, "charges": [{"charge": "+2", "starting_structures": "29, of which 5 went to another place or bonding", "has_settled_at_another_O_site": {"its_metals_(and_how_many_O_each_has)": "Ga at 1.83 Å (4 O), Zn at 1.93 Å (4 O), Zn at 1.98 Å (4 O)", "Bader_charge_e": -1.31, "electron's_potential_energy_over_the_mean_at_O_eV": 0.21}, "from_the_chosen_site_Å": 3.84, "film's_change": {"furthest_move": "O by 3.90 Å", "move_over_0.5_Å": "4 O, 2 Ga and 5 Zn", "bonds_broken": "2 Ga–O and 5 Zn–O", "bonds_made": "2 Ga–O and 7 Zn–O"}, "atoms_within_3.5_Å_xyz": "Zn -2.01 -1.53 0.51; Zn -1.96 0.60 -1.90; O -0.14 0.38 -2.80; O -2.92 -0.34 -0.53; O 2.93 0.33 0.80; Zn 2.93 -0.70 -0.74; O 1.73 2.50 -0.81; O -1.65 -1.43 2.35; Zn 1.59 1.41 -2.45; Ga 2.36 2.05 0.92; O 1.16 2.25 2.29; O -2.37 1.53 2.01; Zn -0.83 2.63 2.14", "of_which_the_images'_correction_in_r²SCAN_eV": 0.38}, {"charge": "+1", "starting_structures": "2, of which 1 gave electrons to the conduction band", "film's_change": {"furthest_move": "Zn by 0.64 Å", "move_over_0.5_Å": "1 Zn", "bonds_made": "1 Zn–O"}, "trapped_electrons'_Kohn–Sham_level_eV": {"r²SCAN": -1.25, "HSE06": -2.0, "DD-PBE0": -2.98, "HISS": -2.62, "HSE06, relaxed": -1.86}, "of_which_the_images'_correction_in_r²SCAN_eV": 0.15}, {"charge": "0", "starting_structures": "31", "film's_change": {"furthest_move": "Zn by 0.35 Å"}, "atoms_within_3.5_Å_xyz": "Zn 0.07 1.20 -1.04; Zn -1.53 0.24 0.70; Zn 1.30 -0.61 0.96; Zn 0.01 -1.53 -1.16; O 1.67 -2.19 -0.33; O -1.50 -0.35 2.56; O -1.47 -2.59 -0.57; O 1.52 1.19 -2.36; O -3.07 -0.27 -0.45; O 0.08 3.09 -0.49; O 1.05 -2.13 2.20; O -1.32 1.25 -2.69; O 2.90 0.14 1.73", "trapped_electrons'_Kohn–Sham_level_eV": {"HSE06": -2.29, "DD-PBE0": -3.27, "HISS": -2.92, "HSE06, relaxed": -2.18}}], "note_on_the_runs": "A run of rough relaxations has up to four, with the time of all and the steps of the longest.", "run_times": ["rough r²SCAN relaxations of a search, in our DFT code, 34 runs (149 to 150 atoms): 48 to 2,059 s each on 4 vCPUs (AMD EPYC, Intel Xeon).", "relaxations with a learned potential, and not DFT, 2 runs (149 atoms): 5 to 7 s each on one shared H100.", "r²SCAN relaxation and single point, in our DFT code, 6 runs (149 to 150 atoms): 148 to 328 s each on 8 vCPUs (AMD EPYC, Intel Xeon).", "single points in HSE06, DD-PBE0, HISS, with the search for lower states, in our DFT code, 5 runs (149 to 150 atoms): 36 to 107 s each on one H100.", "HSE06 relaxation and single point, in our DFT code, 5 runs (149 to 150 atoms): 18 to 38 s each on one H100.", "the molecule O₂ in each method, in our DFT code (2 atoms): 270 s on 8 vCPUs (AMD EPYC).", "r²SCAN force constants by finite differences, in our DFT code (150 atoms): 309 s on 8 vCPUs (Intel Xeon).", "single points in r²SCAN, HSE06, DD-PBE0, HISS, with the search for lower states, in our DFT code (150 atoms): 101 s on one H100.", "single points in HSE06, with the search for lower states, in our DFT code (150 atoms): 35 s on one H100."]}